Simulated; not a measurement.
{"formula": "PdSnSe4", "space_group": "P2/m", "property": "one free layer's structure and bands, and the energy to peel it off the crystal", "method": {"name": "r²SCAN+rVV10, with HSE06 for the gap that is marked so", "program": "dft", "known_error": "In our tests its exfoliation energies lay within the wide scatter of measurements for three crystals and 35% under the one measurement for a fourth, the gaps of 11 monolayers were on average a fifth narrower than tunnelling spectra give on a substrate (which itself narrows them), and the ionisation energies of three dichalcogenides were within 0.15 eV of the usual values on a substrate, so that with the narrow gaps their affinities came out 0.4 to 0.6 eV too large, while wide-gap BN's ionisation energy was 1.5 eV too small. Those tests were all without HSE06."}, "notes": ["The layer's other figures leave out spin–orbit coupling.", "The shortest contact between the crystal's layers is Se–Se.", "The layer was relaxed with about 14 Å of vacuum between its images, keeping its symmetry, and wasn't tested for distortions or unstable vibrations. Its cell is converged to about 0.3% by its stress, with any steps made between relaxations in fixed cells.", "The space group and the ground state are the bulk crystal's, as are the sizes of the errors in the later notes, though their warnings about the method hold for the layer too."], "caution": "Some of these results are doubtful; see the notes after them.", "structure": {"free_layer": {"layer_group_in_its_standard_setting": "p2/m11", "cell": {"a": 3.75, "b": 6.452, "gamma": 90.0}, "columns": ["element", "x", "y", "height_Å"], "atoms": [["Pd", 0.0, 0.0, 0.0], ["Sn", 0.5, 0.5, 0.0], ["Se", 0.0, 0.3145, -1.512], ["Se", 0.5, 0.8534, -1.399], ["Se", 0.5, 0.1466, 1.399], ["Se", 0.0, 0.6855, 1.512]], "relaxed_in": "r²SCAN+rVV10"}, "bulk_crystal": {"cell": {"a": 5.611, "b": 3.795, "c": 6.514, "beta": 91.38}, "sites": [["Pd", "1a", 0, 0, 0], ["Sn", "1f", 0, 0.5, 0.5], ["Se", "2m", 0.2702, 0, 0.3214], ["Se", "2n", 0.2434, 0.5, 0.857]], "relaxed_in": "r²SCAN+rVV10", "starting_structure": "a calculated one from the Alexandria database"}}, "values": {"exfoliation_energy_meV_per_Å2": 22.3, "exfoliation_energy_meV_per_atom": 92, "exfoliation_energy_from_a_better_stacking_meV_per_Å2": 23.5, "layer_band_gap_eV": 0.67, "layer_gap_is_direct": false, "layer_least_direct_gap_eV": 0.88, "layer_valence_top_at": "Γ", "layer_conduction_bottom_at": "a point 0.5 of the way from Γ to S", "layer_band_gap_hse06_eV": 1.15, "layer_band_gap_with_spin_orbit_eV": 0.67, "layer_ionisation_energy_eV": 5.91, "layer_electron_affinity_eV": 5.24, "layer_magnetic_order": "none", "layer_thickness_between_outermost_nuclei_Å": 3.02, "layer_strain_when_freed_percent": {"least": -1.2, "greatest": -1.0}, "layer_spacing_in_the_crystal_Å": 5.61, "shortest_contact_between_layers_Å": 3.39}, "ground_state": {"method": "r²SCAN+rVV10", "program": "dft", "energy_above_hull_meV_per_atom": 7, "magnetic_order": "none"}, "notes_on_the_results": {"notes": ["By an estimate from runs of rigid layers, the crystal would gain 1.2 meV/Å² by sliding its layers to another stacking.", "Where the edges lie is less sure than the gap, since other valleys may come close.", "In HSE06, by the DFT code, at the same positions and without spin–orbit coupling, the layer's gap is 1.15 eV, indirect by 0.10 eV. The crystal's gap in HSE06 is zero.", "In the DFT code's r²SCAN+rVV10, the layer's gap is 0.67 eV with spin–orbit coupling and 0.67 eV without.", "The remaining notes are on the crystal's structure and ground state.", "The crystal lies 7 meV per atom above another structure of this formula, one from OQMD in space group C2/m."]}, "run_times": {"this_property": ["r²SCAN+rVV10 single point, 10 runs (6 atoms, 1,620 k-points): 17 s to 2.2 min each on 16 vCPUs (Intel Xeon), summing to 8.6 min.", "r²SCAN+rVV10 single point, 3 runs (6 atoms): from 6 s (30 k-points) to 14 s (135 k-points, cell with vacuum) on 4 vCPUs (Intel Xeon), summing to 29 s.", "r²SCAN+rVV10 relaxation in a fixed cell, 4 runs (6 atoms, 135 k-points, cell with vacuum): from 8 s (5 steps) to 23 s (4 steps) on 16 vCPUs (Intel Xeon), summing to 61 s.", "r²SCAN+rVV10 single point with band energies, 2 runs (6 atoms, 40 k-points, bands at 108 k-points, cell with vacuum): 11 to 30 s each on 16 vCPUs (Intel Xeon).", "r²SCAN+rVV10 single point with band energies, 2 runs (6 atoms, 40 k-points, bands at 37 k-points, cell with vacuum): 18 to 19 s each on 4 vCPUs (Intel Xeon).", "HSE06 single point with band energies (6 atoms, 50 k-points, bands at 7 k-points): 60 s on 32 vCPUs (Intel Xeon).", "HSE06 single point with band energies (6 atoms, 120 k-points, bands at 3 k-points): 36 s on 16 vCPUs (Intel Xeon).", "HSE06 single point (6 atoms, 50 k-points): 53 s on 32 vCPUs (Intel Xeon).", "HSE06 single point (6 atoms, 120 k-points): 46 s on 16 vCPUs (Intel Xeon).", "r²SCAN+rVV10+SOC single point with band energies (6 atoms, 30 k-points, bands at 14 k-points): 20 s on 16 vCPUs (Intel Xeon).", "Together these used 4.3 vCPU-hours."]}}